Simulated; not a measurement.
{"formula": "CaAgGe2", "space_group": "Pnma", "property": "Bader charges", "method": {"name": "r²SCAN, with Bader's analysis of the density", "program": "our DFT code", "known_error": "In our tests on over 100 crystals, our DFT code's and VASP's mean charges of an element differed by 0.01 e in the median, and by about 0.3 e at most, in perchlorates, where our DFT code's match a calculation with all the electrons."}, "notes": ["A Bader charge is not an oxidation state: in a salt it's usually smaller, and in an alloy it also counts how the atoms share the space.", "Our own script averages the atoms' charges, and gives any maximum of the density on a bond between two like atoms of a non-metal or metalloid to those atoms.", "Electrons between the atoms, as in an electride, count as an atom's unless the density has a maximum there."], "values": {"mean_charges_e": {"Ca": 1.42, "Ag": -0.25, "Ge": -0.58}, "mean_basin_volumes_Å3": {"Ca": 14.6, "Ag": 22.0, "Ge": 24.4}}, "structure": {"cell": {"a": 6.954, "b": 4.386, "c": 11.198}, "sites": [["Ca", "4c", 0.1498, 0.25, 0.143], ["Ag", "4c", 0.1502, 0.25, 0.4366], ["Ge", "4c", 0.0293, 0.25, 0.6608], ["Ge", "4c", 0.1654, 0.25, 0.8642]], "relaxed_in": "r²SCAN", "starting_structure": "a calculated one from the Alexandria database"}, "ground_state": {"method": "r²SCAN", "program": "our DFT code", "energy_above_hull_meV_per_atom": 34, "magnetic_order": "none"}, "run_times": {"this_property": ["Our DFT code, r²SCAN single point with Bader charges (16 atoms, 240 k-points): 30 s on 16 vCPUs (Intel Xeon)."]}}